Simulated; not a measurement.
{"formula": "Mg4Ag3Zn", "space_group": "R-3m", "property": "relaxed structure and formation energy", "method": {"name": "r²SCAN", "program": "dft", "known_error": "On alloys and other crystals with few anions or none in our tests, it missed measured formation enthalpies by 0.05 eV per atom and volumes by 1.5% on average. Its competing phases and elements may have used one too. Put on one zero, their energies agreed within 0.13 meV per atom in nine of ten, but about one magnetic run in fifty ended in another state."}, "notes": ["A learned potential took the relaxation's first steps, and DFT finished it. No distortion of lower symmetry was looked for, except any that an order of spins or orbitals brings, so the crystal may be unstable against one.", "The hull is built from a list of measured and predicted phases of these elements, in the same method. Most of those were relaxed by a learned potential and then loosely by DFT, which in a few left the potential's cell as it was.", "In our tests the cohesive energies of 22 transition metals missed by 0.4 eV per atom on average, and a compound carries its elements' errors in proportion.", "The states at the Fermi level are averaged over about 0.1 eV.", "A label such as Mg1 counts that element's sites, in the structure's order.", "The formation energy is relative to hcp Mg, fcc Ag and hcp Zn.", "Our list of phases has no other structure of this formula, so none was compared."], "structure": {"cell": {"a": 4.657, "c": 22.828}, "sites": [["Mg", "6c", 0, 0, 0.1252], ["Mg", "6c", 0, 0, 0.3753], ["Ag", "3a", 0, 0, 0], ["Ag", "6c", 0, 0, 0.2502], ["Zn", "3b", 0, 0, 0.5]], "relaxed_in": "r²SCAN", "before_relaxation": {"source": "a calculated one from the Alexandria database", "space_group": "R-3m", "cell": {"a": 4.686, "c": 23.176}, "sites": [["Mg", "6c", 0, 0, 0.1251], ["Mg", "6c", 0, 0, 0.3753], ["Ag", "3a", 0, 0, 0], ["Ag", "6c", 0, 0, 0.2499], ["Zn", "3b", 0, 0, 0.5]]}}, "values": {"formation_energy_eV_per_atom": -0.177, "energy_above_hull_meV_per_atom": 16, "cohesive_energy_eV_per_atom": 2.29, "band_gap_eV": 0.0, "states_at_fermi_level_per_eV_per_atom": 0.26, "unenhanced_sommerfeld_coefficient_mJ_per_K2_per_mol_of_atoms": 0.62, "density_g_per_cm3": 5.65, "volume_Å3_per_atom": 17.86, "magnetic_order": "none", "dimensions_of_bonding": 3, "is_polar": false, "nearest_neighbours_Å": {"Mg–Ag": 2.85, "Mg–Zn": 2.85}, "neighbours": {"Mg1": "3 Zn at 2.85 Å, 5 Ag (1 at 2.85 and 4 at 2.86 Å) and 6 Mg at 3.29 Å", "Mg2": "1 Zn at 2.85 Å, 7 Ag at 2.85 Å and 6 Mg (3 at 3.29 and 3 at 3.30 Å)", "Ag1": "8 Mg (6 at 2.85 and 2 at 2.86 Å) and 6 Ag at 3.29 Å", "Ag2": "8 Mg (5 at 2.85 and 3 at 2.86 Å), 3 Ag at 3.29 Å and 3 Zn at 3.30 Å", "Zn": "8 Mg at 2.85 Å and 6 Ag at 3.30 Å"}, "lowest_mixture_of_other_formulas": [{"formula": "MgAg", "space_group": "Pm-3m", "share_of_atoms": 0.625, "formation_energy_eV_per_atom": -0.211, "structure_is_from": "the Materials Project"}, {"formula": "Mg2Ag", "space_group": "Fd-3m", "share_of_atoms": 0.188, "formation_energy_eV_per_atom": -0.16, "structure_is_from": "Alexandria"}, {"formula": "MgZn2", "space_group": "P6_3/mmc", "share_of_atoms": 0.188, "formation_energy_eV_per_atom": -0.165, "structure_is_from": "the Materials Project"}], "energy_above_that_mixture_meV_per_atom": 16}, "notes_on_the_results": {"notes": ["The relaxed crystal is itself among the listed phases, one from Alexandria.", "No lower state came from starting with parallel spins."]}, "run_times": {"relaxation_and_ground_state": ["The learned potential PET-MAD, first guess at the structure, which DFT may not use (8 atoms): 14 s on 4 vCPUs (AMD EPYC).", "r²SCAN single point, 5 runs (8 atoms): from 8 s (256 k-points, light settings) to 23 s (784 k-points) on 4 vCPUs (AMD EPYC), summing to 62 s.", "r²SCAN relaxation (8 atoms, 256 k-points, 4 steps): 18 s on 4 vCPUs (AMD EPYC).", "r²SCAN single point with band energies (8 atoms, 338 k-points, bands at 154 k-points): 19 s on 4 vCPUs (AMD EPYC).", "Together these used 7.5 vCPU-minutes."]}}